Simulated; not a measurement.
{"formula": "CuCo4FeSe8", "space_group": "F-43m", "property": "Bader charges", "method": {"name": "r²SCAN, with Bader's analysis of the density", "program": "our DFT code", "known_error": "In our tests on over 100 crystals, our DFT code's and VASP's mean charges of an element differed by 0.01 e in the median, and by about 0.3 e at most, in perchlorates, where our DFT code's match a calculation with all the electrons."}, "notes": ["Sites are numbered by element in the order of the structure's list, and are given only where an element's atoms differ by 0.05 e or more.", "A Bader charge is not an oxidation state: in a salt it's usually smaller, and in an alloy it also counts how the atoms share the space.", "Our own script averages the atoms' charges, and gives any maximum of the density on a bond between two like atoms of a non-metal or metalloid to those atoms.", "The remaining notes are on the crystal's structure and ground state.", "r²SCAN's large moments can open a gap in a chalcogenide or pnictide of Fe, Co or Ni that is really a metal, as FeSe is, though a real gap may also be over twice as wide.", "r²SCAN can choose the wrong magnetic order, or give one to a crystal that really has none."], "caution": "The crystal's structure or ground state is in some doubt; see the notes after the results.", "structure": {"cell": {"a": 10.016}, "sites": [["Cu", "4a", 0, 0, 0], ["Co", "16e", 0.6268, 0.6268, 0.6268], ["Fe", "4c", 0.25, 0.25, 0.25], ["Se", "16e", 0.3865, 0.3865, 0.3865], ["Se", "16e", 0.862, 0.862, 0.862]], "relaxed_in": "r²SCAN", "starting_structure": "a calculated one, made by putting other elements into a structure from the Materials Project or the Crystallography Open Database and relaxing it with the learned potential PET-OMat"}, "values": {"mean_charges_e": {"Cu": 0.44, "Co": 0.6, "Fe": 0.95, "Se": -0.47}, "charges_of_unlike_sites_e": {"Se1": -0.54, "Se2": -0.41}, "mean_basin_volumes_Å3": {"Cu": 15.1, "Co": 10.3, "Fe": 13.7, "Se": 22.6}}, "ground_state": {"method": "r²SCAN", "program": "our DFT code", "energy_above_hull_meV_per_atom": 10, "magnetic_order": "antiferromagnetic", "kind_of_order_is_decided_in_this_method": false}, "notes_on_the_results": {"notes": ["The remaining notes are on the crystal's structure and ground state.", "The magnetic order is undecided, since the states that were compared may fill their orbitals differently."]}, "run_times": {"this_property": ["Our DFT code, r²SCAN single point with Bader charges (28 atoms, 108 k-points, spin-polarised): 2.5 min on 16 vCPUs (AMD EPYC)."]}}